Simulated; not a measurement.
{"formula": "Ca2AlRhO5", "space_group": "Cmc2_1", "property": "infrared spectrum", "method": {"name": "r²SCAN, from the harmonic vibrations at Γ and the Born charges", "program": "dft", "known_error": "In our tests of r²SCAN on 200 measured infrared and Raman lines of 41 crystals, half of the frequencies were within 1.6% and nine in ten within 7%, soft ones worst, but no intensity was compared with a measurement."}, "notes": ["By symmetry, the optical modes are 9A2, seen in Raman spectra alone; and 17A1 + 8B1 + 17B2, seen in both Raman and infrared spectra.", "Only a few kinds of bond are examined in naming a mode's motion, so it may also stretch others.", "The lines are at their harmonic, transverse frequencies. Stability away from Γ wasn't calculated. Intensities are areas, averaged over directions and for a mole of the formula as it's written. A relative one has the largest as 100, and is null where symmetry forbids the line. Brackets give the direction of the field that is absorbed. Only the main shares of the kinetic energy are given.", "The remaining notes are on the crystal's structure and ground state.", "In our tests on compounds of Rh, Ir, Pd, Pt or Au with oxygen or a halogen, the gap in r²SCAN was typically 30 to 50% narrower than HSE06's, which may itself be too wide."], "caution": "Some of these results are doubtful; see the notes after them.", "structure": {"cell": {"a": 3.201, "b": 12.64, "c": 10.121}, "sites": [["Ca", "4a", 0, 0.0968, 0], ["Ca", "4a", 0, 0.1476, 0.3717], ["Al", "4a", 0, 0.47, 0.2252], ["Rh", "4a", 0, 0.2164, 0.6502], ["O", "4a", 0, 0.0559, 0.6457], ["O", "4a", 0, 0.2743, 0.0187], ["O", "4a", 0, 0.3163, 0.2735], ["O", "4a", 0, 0.3845, 0.6722], ["O", "4a", 0, 0.4938, 0.8929]], "relaxed_in": "r²SCAN", "starting_structure": "a calculated one from the Alexandria database"}, "values": {"infrared_active_lines": 42, "strongest_line_cm-1": 455, "its_intensity_km_per_mol": 1296, "total_intensity_km_per_mol": 6359, "highest_polar_longitudinal_frequency_cm-1": 803, "lines": [{"frequency_cm-1": 79, "symmetry": "A2", "relative_intensity": null, "raman_active": true, "kinetic_energy": "Rh 44%, O 28%, Ca 25%"}, {"frequency_cm-1": 95, "symmetry": "A1 (∥ c)", "relative_intensity": 2, "raman_active": true, "kinetic_energy": "Rh 35%, O 27%, Ca 21%"}, {"frequency_cm-1": 125, "symmetry": "A1 (∥ c)", "relative_intensity": 0, "raman_active": true, "kinetic_energy": "Ca 37%, Rh 32%, O 23%"}, {"frequency_cm-1": 127, "symmetry": "A2", "relative_intensity": null, "raman_active": true, "kinetic_energy": "Ca 60%, Rh 18%, O 17%"}, {"frequency_cm-1": 138, "symmetry": "B2 (∥ b)", "relative_intensity": 0, "raman_active": true, "kinetic_energy": "Rh 71%, O 21%"}, {"frequency_cm-1": 139, "symmetry": "B1 (∥ a)", "relative_intensity": 5, "raman_active": true, "kinetic_energy": "Ca 49%, Rh 29%, O 21%"}, {"frequency_cm-1": 151, "symmetry": "A1 (∥ c)", "relative_intensity": 0, "raman_active": true, "kinetic_energy": "Ca 69%, O 22%"}, {"frequency_cm-1": 159, "symmetry": "B1 (∥ a)", "relative_intensity": 3, "raman_active": true, "kinetic_energy": "Ca 92%"}, {"frequency_cm-1": 161, "symmetry": "A2", "relative_intensity": null, "raman_active": true, "kinetic_energy": "Ca 87%"}, {"frequency_cm-1": 180, "symmetry": "B2 (∥ b)", "relative_intensity": 1, "raman_active": true, "kinetic_energy": "Ca 81%"}, {"frequency_cm-1": 209, "symmetry": "A1 (∥ c)", "relative_intensity": 23, "raman_active": true, "kinetic_energy": "Ca 70%, Rh 16%"}, {"frequency_cm-1": 221, "symmetry": "B2 (∥ b)", "relative_intensity": 18, "raman_active": true, "kinetic_energy": "Ca 55%, Rh 26%, O 18%"}, {"frequency_cm-1": 245, "symmetry": "B2 (∥ b)", "relative_intensity": 0, "raman_active": true, "kinetic_energy": "Ca 85%"}, {"frequency_cm-1": 254, "symmetry": "B2 (∥ b)", "relative_intensity": 1, "raman_active": true, "kinetic_energy": "Ca 46%, Al 27%, O 24%"}, {"frequency_cm-1": 272, "symmetry": "A2", "relative_intensity": null, "raman_active": true, "kinetic_energy": "O 49%, Al 36%"}, {"frequency_cm-1": 278, "symmetry": "B1 (∥ a)", "relative_intensity": 5, "raman_active": true, "kinetic_energy": "Al 39%, O 37%, Ca 19%"}, {"frequency_cm-1": 282, "symmetry": "A1 (∥ c)", "relative_intensity": 0, "raman_active": true, "kinetic_energy": "O 59%, Ca 16%, Al 15%"}, {"frequency_cm-1": 290, "symmetry": "B1 (∥ a)", "relative_intensity": 2, "raman_active": true, "kinetic_energy": "O 92%"}, {"frequency_cm-1": 293, "symmetry": "B2 (∥ b)", "relative_intensity": 3, "raman_active": true, "kinetic_energy": "Al 38%, O 30%, Ca 30%"}, {"frequency_cm-1": 294, "symmetry": "A1 (∥ c)", "relative_intensity": 16, "raman_active": true, "kinetic_energy": "O 65%, Ca 27%"}, {"frequency_cm-1": 305, "symmetry": "A2", "relative_intensity": null, "raman_active": true, "kinetic_energy": "O 75%, Ca 19%"}, {"frequency_cm-1": 320, "symmetry": "A1 (∥ c)", "relative_intensity": 9, "raman_active": true, "kinetic_energy": "Ca 72%, O 22%"}, {"frequency_cm-1": 332, "symmetry": "B2 (∥ b)", "relative_intensity": 0, "raman_active": true, "kinetic_energy": "O 78%, Ca 16%"}, {"frequency_cm-1": 345, "symmetry": "A2", "relative_intensity": null, "raman_active": true, "kinetic_energy": "O 76%, Al 16%"}, {"frequency_cm-1": 350, "symmetry": "B2 (∥ b)", "relative_intensity": 0, "raman_active": true, "kinetic_energy": "O 39%, Al 37%"}, {"frequency_cm-1": 353, "symmetry": "B1 (∥ a)", "relative_intensity": 27, "raman_active": true, "kinetic_energy": "O 73%, Al 17%"}, {"frequency_cm-1": 370, "symmetry": "A1 (∥ c)", "relative_intensity": 1, "raman_active": true, "kinetic_energy": "Al 58%, Ca 23%"}, {"frequency_cm-1": 384, "symmetry": "A1 (∥ c)", "relative_intensity": 0, "raman_active": true, "kinetic_energy": "O 61%, Ca 25%"}, {"frequency_cm-1": 393, "symmetry": "B2 (∥ b)", "relative_intensity": 25, "raman_active": true, "kinetic_energy": "O 78%"}, {"frequency_cm-1": 436, "symmetry": "B2 (∥ b)", "relative_intensity": 89, "raman_active": true, "kinetic_energy": "O 75%, Ca 15%"}, {"frequency_cm-1": 438, "symmetry": "A1 (∥ c)", "relative_intensity": 0, "raman_active": true, "kinetic_energy": "O 89%"}, {"frequency_cm-1": 447, "symmetry": "B2 (∥ b)", "relative_intensity": 35, "raman_active": true, "kinetic_energy": "O 85%"}, {"frequency_cm-1": 453, "symmetry": "A1 (∥ c)", "relative_intensity": 20, "raman_active": true, "kinetic_energy": "O 74%"}, {"frequency_cm-1": 455, "symmetry": "B1 (∥ a)", "relative_intensity": 100, "raman_active": true, "kinetic_energy": "O 79%, Rh 20%"}, {"frequency_cm-1": 474, "symmetry": "A2", "relative_intensity": null, "raman_active": true, "kinetic_energy": "O 81%, Rh 18%"}, {"frequency_cm-1": 479, "symmetry": "A1 (∥ c)", "relative_intensity": 7, "raman_active": true, "kinetic_energy": "O 84%"}, {"frequency_cm-1": 489, "symmetry": "A2", "relative_intensity": null, "raman_active": true, "kinetic_energy": "O 98%"}, {"frequency_cm-1": 499, "symmetry": "B1 (∥ a)", "relative_intensity": 0, "raman_active": true, "kinetic_energy": "O 98%"}, {"frequency_cm-1": 501, "symmetry": "B2 (∥ b)", "relative_intensity": 17, "raman_active": true, "kinetic_energy": "O 87%"}, {"frequency_cm-1": 514, "symmetry": "B2 (∥ b)", "relative_intensity": 3, "raman_active": true, "kinetic_energy": "O 87%"}, {"frequency_cm-1": 516, "symmetry": "A1 (∥ c)", "relative_intensity": 4, "raman_active": true, "kinetic_energy": "O 95%"}, {"frequency_cm-1": 535, "symmetry": "A1 (∥ c)", "relative_intensity": 0, "raman_active": true, "kinetic_energy": "O 90%"}, {"frequency_cm-1": 548, "symmetry": "B2 (∥ b)", "relative_intensity": 1, "raman_active": true, "kinetic_energy": "O 90%"}, {"frequency_cm-1": 554, "symmetry": "A1 (∥ c)", "relative_intensity": 7, "raman_active": true, "kinetic_energy": "O 81%, Al 15%"}, {"frequency_cm-1": 581, "symmetry": "B2 (∥ b)", "relative_intensity": 3, "raman_active": true, "kinetic_energy": "O 83%"}, {"frequency_cm-1": 651, "symmetry": "A1 (∥ c)", "relative_intensity": 0, "raman_active": true, "kinetic_energy": "O 97%"}, {"frequency_cm-1": 651, "symmetry": "B2 (∥ b)", "relative_intensity": 0, "raman_active": true, "kinetic_energy": "O 97%"}, {"frequency_cm-1": 711, "symmetry": "A2", "relative_intensity": null, "raman_active": true, "kinetic_energy": "O 69%, Al 31%", "motion": "stretches Al–O"}, {"frequency_cm-1": 711, "symmetry": "B1 (∥ a)", "relative_intensity": 26, "raman_active": true, "kinetic_energy": "O 69%, Al 31%", "motion": "stretches Al–O"}, {"frequency_cm-1": 731, "symmetry": "A1 (∥ c)", "relative_intensity": 31, "raman_active": true, "kinetic_energy": "O 62%, Al 38%", "motion": "stretches Al–O"}, {"frequency_cm-1": 798, "symmetry": "B2 (∥ b)", "relative_intensity": 2, "raman_active": true, "kinetic_energy": "O 58%, Al 41%", "motion": "stretches Al–O"}]}, "ground_state": {"method": "r²SCAN", "program": "dft", "energy_above_hull_meV_per_atom": 33, "magnetic_order": "none"}, "notes_on_the_results": {"notes": ["The second strongest line, at 436 cm⁻¹, is 89% as strong as the strongest, so a small error could make them change places.", "The Born charges, as means over directions and each element's atoms, are 2.57 for Ca, 2.91 for Al, 2.17 for Rh and −2.05 for O. A line's dipole needn't follow from the mean Born charges, since their principal values run from 2.34 to 3.84 for Al, from 0.95 to 3.53 for Rh and from −3.48 to −1.14 for O."]}, "run_times": {"this_property": ["r²SCAN DFPT Γ-point phonons, permittivity and Born charges with their ground state (18 atoms, 96 k-points, further k-points of its own for the field's response): 38 s on 16 vCPUs (AMD EPYC)."]}}